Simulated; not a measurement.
{"formula": "ScAl5", "space_group": "Cmmm", "property": "optical response and colour of a metal", "method": {"name": "r²SCAN", "program": "dft", "known_error": "In our tests on 21 metals, its reflectance near 633 nm missed the measured one by 4 percentage points in the median, but by 19 to 28 in copper, TiN and AuAl₂, and in an earlier test by 38 in VN."}, "notes": ["The spectrum is that of independent particles, without local fields or spin–orbit coupling. The free electrons' damping isn't calculated, but taken as 0.1 eV. The transitions between bands are smeared by 0.1 eV, and their lifetimes, which would smooth peaks and dips, are left out.", "A reflectance is a flat surface's at normal incidence, and the colour is that of its mirror reflection in daylight. They and ε are means over polarisations. The film is free-standing and has that mean ε, and the sunlight is AM1.5G. The sphere is far smaller than the wavelength, and a value for a range is a mean over photon energy.", "The lowest plasmon is taken as the first energy at which ε₁ rises through zero with an ε₂ under 2, or under 5 if that zero is sharp. The strongest peak of energy loss can lie far higher. Over 8 eV ε₁ often grazes zero, so the plasmon can be many eV wide, and another zero could have counted. Its energy hasn't been tested against measurement."], "values": {"unscreened_plasma_energy_of_free_electrons_eV": 5.85, "least_unscreened_plasma_energy_over_polarisations_eV": 5.31, "polarisation_of_plasmon_and_onset": "along a", "lowest_plasmon_eV": 15.63, "interband_onset_eV": null, "reflectance_percent": {"450 nm": 71, "550 nm": 71, "633 nm": 72, "650 nm": 72}, "permittivity_at_633_nm": {"ε1": -17, "ε2": 42}, "interband_ε2": {"0.5 eV": 82, "0.75 eV": 63, "1 eV": 52, "1.25 eV": 47, "1.5 eV": 52, "2 eV": 40, "3 eV": 19, "5 eV": 7.0}, "plasmonic_quality_−ε1/ε2_at_633_nm": 0.41, "colour_CIELAB": {"L*": 88, "a*": 1, "b*": 0, "C*": 1}, "sunlight_absorbed_by_an_opaque_piece_percent": 28, "daylight_through_a_10_nm_film_percent": 10, "width_of_hyperbolic_range_eV": 0.0, "absorption_of_a_small_sphere_in_water_um2_per_um3": {"400 to 700 nm": 8.0, "700 to 1350 nm": 2.8}, "mean_interband_ε2_from_800_to_2500_nm": 57}, "structure": {"cell": {"a": 4.066, "b": 12.165, "c": 4.082}, "sites": [["Sc", "2a", 0, 0, 0], ["Al", "2c", 0.5, 0, 0.5], ["Al", "4i", 0, 0.3294, 0], ["Al", "4j", 0, 0.1704, 0.5]], "relaxed_in": "r²SCAN", "starting_structure": "a calculated one from the Alexandria database"}, "ground_state": {"method": "r²SCAN", "program": "dft", "energy_above_hull_meV_per_atom": 65, "magnetic_order": "none"}, "notes_on_the_results": {"notes": ["The free electrons' plasma energy is 5.85 eV (6.3 along a, 5.3 along b and 5.9 along c). The plasmon is given for light polarised along a, where the crystal conducts best. That polarisation's ε₁ first rises through zero at 1.34 eV, but with an ε₂ of 40 that is too damped to count as a plasmon. The lowest zero that is sharp, or has little loss, is the plasmon at 15.63 eV.", "For light polarised along a, the ε₂ of the transitions between bands is already over 1 at 0.3 eV, the lowest energy that is looked at, so no onset is given. A clear window, in which it stays under 1 just above the plasmon, is looked for only where the plasmon lies under 5 eV.", "At 633 nm, depending on the polarisation, it reflects 71% along a, 75% along b and 70% along c, a contrast of 5 points.", "The absorption of a small sphere of it in water has no strong, clear peak between 0.5 and 5 eV, but rises to 46 μm² per μm³ by 5 eV. The sphere's plasmon needs ε₁ near −3.5 and a small ε₂.", "From 1.09 eV to 1.54 eV, ε₁ is negative for one polarisation and positive for another. But to count as hyperbolic it has to be larger in size than ε₂ in both, and no such range is 0.05 eV wide. Within that stretch it comes nearest at 1.36 eV, where ε is 0.85 + 41i along a, 6.2 + 61i along b and −11 + 48i along c."]}, "run_times": {"this_property": ["r²SCAN single point with independent-particle optics (6 atoms, 576 k-points, 51 bands, k·p interpolation between the k-points): 58 s on 4 vCPUs (AMD EPYC)."]}}